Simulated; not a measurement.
{"formula": "SnSiO3", "space_group": "P2/c", "property": "surface energy and band edges", "of": {"face": "(0 1 0)", "termination": "Sn2O2 (out of Sn2O6), with 4 O (out of Sn2O6) at 0.64 Å and 2 Si at 1.22 Å beneath it as cut"}, "method": {"name": "r²SCAN on a slab, with HSE06 for the band edges that are marked so", "program": "dft", "known_error": "In our tests on ten faces, ionisation energies were on average 0.4 eV off in HSE06 and 0.8 in r²SCAN, and up to 1.1 and 1.7 too low (MgO), and seven faces' affinities 0.3 and 0.4 eV off on average, and up to 0.9 and 1.2; the surface energy is untested."}, "notes": ["The cut isn't flat, but goes round some atoms.", "The cut breaks 9.4 Sn–O (2.13 to 2.56 Å) bonds per nm², for the two new faces together.", "The slab is bare and stoichiometric. A learned potential (PET-OMat) chose its cut and starting positions, from which r²SCAN relaxed it, with its middle held. A reconstruction may have been missed.", "The values leave out spin–orbit coupling.", "The remaining notes are on the crystal's structure and ground state.", "The gap in r²SCAN is typically 20 to 30% too narrow, by our tests."], "caution": "Some of these results are doubtful; see the notes after them.", "structure": {"cell": {"a": 11.492, "b": 6.965, "c": 13.044, "beta": 121.28}, "sites": [["Sn", "4g", 0.1314, 0.4574, 0.1754], ["Sn", "4g", 0.2191, 0.1782, 0.8918], ["Sn", "4g", 0.4254, 0.1276, 0.3305], ["Si", "4g", 0.1443, 0.0936, 0.5994], ["Si", "4g", 0.2542, 0.3205, 0.4525], ["Si", "4g", 0.4607, 0.3705, 0.843], ["O", "2a", 0, 0, 0], ["O", "2f", 0.5, 0.724, 0.25], ["O", "4g", 0.1257, 0.2273, 0.6944], ["O", "4g", 0.1527, 0.4677, 0.3476], ["O", "4g", 0.188, 0.2468, 0.5296], ["O", "4g", 0.253, 0.0732, 0.1667], ["O", "4g", 0.2862, 0.1359, 0.3946], ["O", "4g", 0.3563, 0.4505, 0.2824], ["O", "4g", 0.3943, 0.4402, 0.541], ["O", "4g", 0.3967, 0.1991, 0.8823]], "relaxed_in": "r²SCAN", "starting_structure": "a calculated one from the Materials Project", "slab": {"atoms": 180, "thickness_A": 20.9, "surface_cell": {"a": 11.49, "b": 12.1, "gamma": 67.1}}}, "values": {"surface_energy_J_per_m2": 0.54, "ionisation_energy_eV": 5.9, "electron_affinity_eV": 3.07, "ionisation_energy_hse06_eV": 6.2, "electron_affinity_hse06_eV": 2.75, "gap_at_face_eV": 2.83, "tensile_surface_stress_averaged_over_directions_N_per_m": -0.1, "outer_atoms_move_out_from_slab_middle_A": {"Sn": 0.05, "O": -0.22}}, "ground_state": {"method": "r²SCAN", "program": "dft", "energy_above_hull_meV_per_atom": 38, "magnetic_order": "none"}, "notes_on_the_results": {"notes": ["Relaxing moves O atoms by up to 1.2 Å, so the values are of a face that has rearranged, and may no longer end as it was cut.", "The surface energy isn't converged with thickness: a thinner slab gives 0.61 J/m²."]}, "run_times": {"this_property": ["The learned potential PET-OMat, first guess at the structure, which DFT may not use (60 atoms): 18 s on 4 vCPUs (AMD EPYC).", "The learned potential PET-OMat, screening and relaxations of candidate slabs, 4 runs: from 4.8 min (at most 128 atoms, 1 face) to 17 min (at most 128 atoms, 10 faces) on 16 vCPUs (AMD EPYC), summing to 40 min.", "r²SCAN relaxation in a fixed cell, 5 runs (cell with vacuum): from 67 s (120 atoms, 4 k-points, 6 steps) to 7.7 min (240 atoms, 4 k-points, 11 steps) on 16 vCPUs, summing to 15 min.", "r²SCAN single point, 10 runs: from 10 s (60 atoms, 18 k-points) to 2.5 min (240 atoms, 4 k-points, cell with vacuum) on 16 vCPUs (AMD EPYC), summing to 7.6 min.", "r²SCAN single point with band energies, 4 runs: from 9 s (60 atoms, 12 k-points, bands at 1 k-point) to 5.8 min (240 atoms, 4 k-points, bands at 12 k-points, cell with vacuum) on 16 vCPUs (AMD EPYC), summing to 8.5 min.", "HSE06 single point with band energies (60 atoms, 12 k-points, bands at 3 k-points): 37 s on 32 vCPUs (AMD EPYC).", "HSE06 single point, 2 runs (120 atoms, 2 k-points, cell with vacuum): 1.8 to 2.8 min each on 16 vCPUs (AMD EPYC).", "Together these used 21 vCPU-hours.", "These runs were for 3 cuts of its faces together."]}}